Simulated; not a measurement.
{"formula": "CaHfO3", "space_group": "Imma", "property": "band gap under pressure", "method": {"name": "r²SCAN, from cells of slightly less and more volume with the shape and atoms relaxed, at 0 K", "program": "dft", "known_error": "In our tests of r²SCAN on nine mostly stiff crystals without moments, the gap's dE/d ln V was on average 1.0 eV from the measured one and its dE/dP 7 meV per GPa, though a soft crystal's error per GPa can be many times that."}, "notes": ["The slopes leave out spin–orbit coupling, which can change them.", "The remaining notes are on the crystal's structure and ground state.", "The gap in r²SCAN is typically 20 to 30% too narrow, by our tests."], "caution": "The crystal's structure or ground state is in some doubt; see the notes after the results.", "values": {"gap_slope_with_pressure_meV_per_GPa": 7.9, "gap_slope_with_log_volume_eV": -1.36, "least_direct_gap_slope_with_log_volume_eV": -1.36, "hydrostatic_bulk_modulus_GPa": 174}, "structure": {"cell": {"a": 5.72, "b": 7.972, "c": 5.645}, "sites": [["Ca", "4e", 0, 0.25, 0.4762], ["Hf", "4a", 0, 0, 0], ["O", "4e", 0, 0.25, 0.887], ["O", "8g", 0.25, 0.0629, 0.25]], "relaxed_in": "r²SCAN", "starting_structure": "a calculated one from the Alexandria database"}, "ground_state": {"method": "r²SCAN", "program": "dft", "energy_above_hull_meV_per_atom": 25, "band_gap_eV": 4.6, "band_gap_with_spin_orbit_eV": 4.57, "magnetic_order": "none"}, "notes_on_the_results": {"notes": ["With 2% less and more volume (steps of 0.02 in ln V), and the shape and atoms relaxed, the pressure changes by +3.61 and −3.33 GPa, which is a bulk modulus of 174 GPa. Each 1% of volume changes a by 0.37%, b by 0.38% and c by 0.25%.", "The r²SCAN gap changes by +26 meV when squeezed and by −28 meV when stretched, so dE/d ln V is −1.36 eV and dE/dP is 7.9 meV per GPa.", "The gap stays direct, so the least direct gap has nearly the same slope.", "The remaining notes are on the crystal's structure and ground state.", "The crystal lies 25 meV per atom above another structure of this formula, one from the Materials Project in space group Pnma."]}, "run_times": {"this_property": ["r²SCAN relaxation in a fixed cell, 6 runs (10 atoms, 300 k-points): from 8 s (1 step) to 17 s (4 steps) on 16 vCPUs (AMD EPYC), summing to 69 s.", "r²SCAN single point with band energies, 3 runs (10 atoms, 4×4×4 k-mesh, bands at 55 k-points): 13 to 15 s each on 4 vCPUs (AMD EPYC), summing to 42 s.", "Together these used 21 vCPU-minutes."]}}